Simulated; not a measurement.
{"formula": "Ag5SbS4", "space_group": "Cmc2_1", "property": "each d shell's own U and V, and the gap and moments with them", "method": {"name": "linear response for U and V in r²SCAN, starting from the crystal as relaxed in r²SCAN", "program": "dft", "settings": {"element": "Ag"}, "run_in": "r²SCAN+U+V", "as_run": ["Linear response in the DFT code, in r²SCAN, gives this crystal no U. Ag has a full d shell, with every orbital at least 97% filled, and a full shell barely responds to a shift of its levels, so that a U from it would mean nothing."], "in_general": "U, the repulsion within a d shell, and V, that with the ligands' p shells, come from their occupations' response to shifted levels, self-consistently in r²SCAN, on the ground state's structure and magnetic order. A U belongs to its functional and orbitals, here the 2+ ions'. Gaps missed measured ones by 0.4 eV on average in chlorides, bromides and chalcogenides, and 1 in oxides. MnF₂'s is over 3 eV too narrow. The DFT code calculates the states, their responses and each U and V. Our own scripts take means, gaps and orbitals' shares from its outputs, and the middle of any V that it gives only as a range."}, "values": {"mean_U_by_linear_response_in_r²SCAN_in_eV": null, "mean_V_to_the_ligands_by_linear_response_in_r²SCAN_in_eV": null, "band_gap_by_r²SCAN+U+V_in_eV": null, "band_gap_by_r²SCAN+U_with_its_own_U_and_no_V_in_eV": null, "largest_moment_of_an_atom_by_r²SCAN+U+V_in_μB": null}, "structure": {"cell": {"a": 7.79, "b": 12.387, "c": 8.811}, "sites": [["Ag", "4a", 0, 0.1426, 0], ["Ag", "8b", 0.1927, 0.0592, 0.3485], ["Ag", "8b", 0.1845, 0.3776, 0.161], ["Sb", "4a", 0, 0.3267, 0.5645], ["S", "4a", 0, 0.0254, 0.6522], ["S", "4a", 0, 0.4843, 0.9713], ["S", "8b", 0.2318, 0.2659, 0.3974]], "relaxed_in": "r²SCAN", "starting_structure": "a measured one from the Crystallography Open Database"}, "notes_on_the_results": {"notes": ["Linear response in the DFT code, in r²SCAN, gives this crystal no U. Ag has a full d shell, with every orbital at least 97% filled, and a full shell barely responds to a shift of its levels, so that a U from it would mean nothing."]}, "run_times": {"this_calculation": ["r²SCAN+U+V ground state (20 atoms, 6 k-points): 10 s on 32 vCPUs (Intel Xeon)."]}}